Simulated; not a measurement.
{"formula": "FrMgFeF6", "space_group": "Imma", "property": "Bader charges", "method": {"name": "r²SCAN+U (U = 2.5 eV on Fe), with Bader's analysis of the density", "program": "our DFT code", "known_error": "In our tests on over 100 crystals, our DFT code's and VASP's mean charges of an element differed by 0.01 e in the median, and by about 0.3 e at most, in perchlorates, where our DFT code's match a calculation with all the electrons."}, "notes": ["Sites are numbered by element in the order of the structure's list, and are given only where an element's atoms differ by 0.05 e or more.", "A Bader charge is not an oxidation state: in a salt it's usually smaller, and in an alloy it also counts how the atoms share the space.", "Our own script averages the atoms' charges, and gives any maximum of the density on a bond between two like atoms of a non-metal or metalloid to those atoms.", "The values leave out spin–orbit coupling.", "The remaining notes are on the crystal's structure and ground state.", "Nearly all the compounds of Fr from which the hull is built are copies of like elements' compounds, so a missing competing phase is likelier than usual.", "In our tests on five chlorides and bromides, the gap in r²SCAN with a U was up to 1.5 eV too narrow. We have tested no fluoride, whose gap may be several eV too narrow.", "r²SCAN+U can choose the wrong magnetic order, or give one to a crystal that really has none."], "structure": {"cell": {"a": 7.296, "b": 7.405, "c": 10.393}, "sites": [["Fr", "4e", 0, 0.25, 0.615], ["Mg", "4c", 0.25, 0.25, 0.25], ["Fe", "4a", 0, 0, 0], ["F", "4e", 0, 0.25, 0.3149], ["F", "4e", 0, 0.25, 0.9345], ["F", "16j", 0.1885, 0.0572, 0.1221]], "relaxed_in": "r²SCAN+U (U = 2.5 eV on Fe)", "starting_structure": "a guess, made by putting other elements into another crystal's structure, with its cell estimated from like compounds, by learned potentials and a fit to DFT's volumes"}, "values": {"mean_charges_e": {"Fr": 0.96, "Mg": 1.8, "Fe": 2.15, "F": -0.82}, "charges_of_unlike_sites_e": {"F1": -0.9, "F2": -0.77, "F3": -0.81}, "mean_basin_volumes_Å3": {"Fr": 40.5, "Mg": 4.4, "Fe": 7.1, "F": 14.7}}, "ground_state": {"method": "r²SCAN+U", "program": "our DFT code", "energy_above_hull_meV_per_atom": 0, "magnetic_order": "antiferromagnetic"}, "run_times": {"this_property": ["Our DFT code, r²SCAN+U single point with Bader charges (18 atoms, 5×5×5 k-mesh, spin-polarised): 14 s on 16 vCPUs (AMD EPYC)."]}}